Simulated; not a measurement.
{"title": "Diffusion of Y through W, by vacancies", "series": ["Guests in W, on the host's site", "Y in elemental metals, on the host's site"], "method": "Plane-wave PAW DFT in our DFT code, in a neutral periodic cell of the ideal crystal, of fixed size, at 0 K, with no zero-point energy or spin–orbit coupling. The learned potential PET-OMat-S 1.0 proposed starting structures, and gives none of the values. r²SCAN relaxed them with quicker settings: a 2×2×2 k-mesh, a smearing of 0.2 eV, coarser grids, larger cores for a host's late metals, and plane waves that fade out around 390 eV. r²SCAN's energies are single points at those structures, on a 5×5×5 mesh (interpolated from a coarser one) with that cutoff at 390 eV and a search for lower electronic and magnetic states, and are extrapolated from a smearing of 0.1 eV to none. PBEsol, RPBE and optB86b-vdW gave single points on the coarse mesh, with spin only where r²SCAN has moments and with those structures stretched to each one's own lattice, and take r²SCAN's correction for the mesh.", "search": "The potential found 3 forms and tried 22 paths between them. r²SCAN then made 4 relaxations, screened the saddles that could matter by single points, and made 2 climbing-image elastic bands, from bent starts. No saddle's vibrations were calculated. The search allows one vacancy, within 5.0 Å of the guest, and at most one host atom on a wrong site, so it leaves out clusters of vacancies. This is diffusion through the perfect lattice, while in a real film grain boundaries are often much faster.", "definitions": "The migration barrier is the highest saddle of the lowest path found on which the guest can travel without end, over the defect's lowest form. The pair has to travel as a whole, so the vacancy must also get round the guest, or leave it and come back. A binding energy is positive where the two attract. The activation energies are the highest saddle over the lone guest on its site, with and without the cost of making the vacancy, and hold at low temperature while few guests are paired. But where a vacancy costs less than the binding energy, most guests on these sites are paired in equilibrium, so the one with equilibrium vacancies counts from the pair, and equals the migration barrier. Clusters aren't allowed for. A guest that prefers another sort of site has to pay that difference too. A removed host atom joins the host. A relaxation volume is by how much the defect would swell a free crystal, and directions are on the conventional cell's three axes.", "known_errors": "Against measurements, the main method's activation energies were 7% off on average (0.23 eV, and at worst 32% too low, for Pt in Pt) for self-diffusion in 9 metals, and 6% off on average (0.22 eV, and at worst 17% too high, for Al in Zr) for 14 solutes in Ni, W, Ti and Zr. Differences between guests in one host were off by 0.28 eV, which is 74% of their mean size, and 10 of the 11 over 0.3 eV had the right sign. That misses our mark for the differences. The barrier wasn't checked apart from the other terms. In tests, a final mesh 1.6 times as dense moved 9 barriers by 0.01 eV on average (0.4% of their size, and 0.03 eV at most), and 21 vacancies' formation energies by 0.03 eV on average (1.4% of their size, and 0.13 eV at most). Cells of twice the size moved 14 barriers by 0.09 eV on average (3.0% of their size, and 0.39 eV at most), and 12 vacancies' formation energies by 0.07 eV on average (2.3% of their size, and 0.29 eV at most). VASP in our DFT code's place moved 7 barriers by 0.01 eV on average (0.3% of their size, and 0.02 eV at most), and 4 vacancies' formation energies by 0.01 eV on average (0.3% of their size, and 0.02 eV at most). The search can miss a lower path or form. Of 53 routes that a test searched again, twice as hard and with other potentials, 4 ended with a saddle or a resting form over 0.1 eV lower, and 2 with one that much higher, by up to 23% of the barrier. Binding energies are less sure in proportion. The denser mesh moved 7 of them by 0.03 eV on average (9% of their size, and 0.06 eV at most), and the larger cells moved 10 by 0.04 eV (10%, and 0.14 eV at most).", "host": {"name": "W", "structure": "body-centred cubic", "space_group": "Im-3m (229)", "r²SCAN lattice constants, Å": [3.169, 3.169, 3.169], "r²SCAN bulk modulus, GPa": 319, "supercell": "108 sites, at least 13.44 Å from their images"}, "values": {"migration barrier, eV": {"r²SCAN": 2.12, "PBEsol": 1.98, "RPBE": 1.89, "optB86b-vdW": 1.93}, "vacancy's formation energy, eV": {"r²SCAN": 3.61, "PBEsol": 3.41, "RPBE": 3.24, "optB86b-vdW": 3.27}, "activation energy with equilibrium vacancies, eV": {"r²SCAN": 5.07, "PBEsol": 4.86, "RPBE": 4.55, "optB86b-vdW": 4.7}, "binding energy of the lowest pair, eV": {"r²SCAN": 0.65, "PBEsol": 0.54, "RPBE": 0.59, "optB86b-vdW": 0.51}, "activation energy at a fixed concentration of vacancies, eV": {"r²SCAN": 1.46, "PBEsol": 1.44, "RPBE": 1.31, "optB86b-vdW": 1.43}, "r²SCAN binding energy of a pair 4.48 Å apart, partly with the quicker settings, eV": -0.01, "the path's highest hop that moves the guest": {"in which": "the guest moves 2.03 Å", "its top over the lowest pair, eV": {"r²SCAN": 0.43, "PBEsol": 0.45, "RPBE": 0.4, "optB86b-vdW": 0.47}}, "directions": "That barrier is for travel in all three dimensions.", "agreement": "r²SCAN, PBEsol, RPBE and optB86b-vdW put the migration barrier from 1.89 to 2.12 eV, a spread of 11% of r²SCAN's value."}, "rates": {"about": "Each is log₁₀ of a rate in s⁻¹, as ν exp(−E/kT) with that functional's energy. ν is 2.8 THz, the frequency in a sine-shaped well of the limiting hop's r²SCAN height, length and mass. That leaves out the entropy and the number of equivalent hops, which can add two or more decades, and an error of 0.1 eV is 0.75 decades at 400 °C.", "one pair's passages over the highest saddle": {"100 °C": {"r²SCAN": -16.1, "PBEsol": -14.3, "RPBE": -13.1, "optB86b-vdW": -13.7}, "400 °C": {"r²SCAN": -3.4, "PBEsol": -2.4, "RPBE": -1.7, "optB86b-vdW": -2.0}, "800 °C": {"r²SCAN": 2.5, "PBEsol": 3.1, "RPBE": 3.6, "optB86b-vdW": 3.4}}, "one guest atom's, with equilibrium vacancies": {"100 °C": {"r²SCAN": -56.0, "PBEsol": -53.1, "RPBE": -49.0, "optB86b-vdW": -51.0}, "400 °C": {"r²SCAN": -25.5, "PBEsol": -23.9, "RPBE": -21.6, "optB86b-vdW": -22.7}, "800 °C": {"r²SCAN": -11.4, "PBEsol": -10.4, "RPBE": -8.9, "optB86b-vdW": -9.6}}}, "the lowest form, in r²SCAN": {"form": "The guest is on a site of W, 0.36 Å from its centre. Empty site: W (2.4 Å from the guest).", "guest's nearest atoms' distances, Å": {"W": [2.77, 2.77, 2.77, 2.92, 2.92, 2.92, 3.04, 3.05, 3.05, 3.1, 3.37, 3.37, 3.38]}, "guest's Bader charge, e": 1.36, "guest's Bader volume, Å³": 13.2, "guest's moment, μB": 0.0, "relaxation volume, Å³": 2.2, "atoms around the guest (x y z from it, Å)": "W -1.44 1.87 -1.45; W -1.44 -1.45 1.87; W 1.87 -1.45 -1.45; W -1.42 1.81 1.81; W 1.81 1.80 -1.42; W 1.81 -1.42 1.81; W -3.03 0.23 0.23; W 0.23 0.23 -3.03; W 0.23 -3.03 0.23; W 1.79 1.79 1.79; W 0.20 3.36 0.20; W 0.20 0.20 3.36; W 3.37 0.20 0.20"}, "the highest saddle, in r²SCAN": {"on a hop in which": "an atom of W moves 2.64 Å", "that atom's nearest atoms' distances, Å": {"W": [2.63, 2.69, 2.69, 2.73, 2.74, 2.78, 3.16, 3.16], "Y": [3.11]}, "guest's nearest atoms' distances, Å": {"W": [2.79, 2.79, 2.79, 2.85, 2.85, 2.86, 2.92, 3.11, 3.13, 3.17, 3.17, 3.25, 3.25, 3.26]}, "guest's Bader charge, e": 1.32, "guest's Bader volume, Å³": 12.6, "guest's moment, μB": 0.0, "relaxation volume, Å³": 2.9, "atoms around the guest (x y z from it, Å)": "W -1.56 -1.71 -1.56; W -1.56 1.56 1.71; W 1.71 1.56 -1.57; W 1.69 1.54 1.69; W 1.70 -1.69 -1.54; W -1.54 -1.70 1.70; W 1.69 -1.68 1.69; W -2.09 0.97 -2.09; W 0.07 3.12 0.07; W -3.17 -0.12 0.13; W 0.12 -0.12 -3.17; W 0.07 -3.25 0.07; W 0.08 -0.07 3.25; W 3.25 -0.08 0.07"}, "path": {"about": "Energies here are r²SCAN's with the quicker settings, over form A, which is the lowest with the final ones. These hops can be repeated without end, and each round advances the guest by 0.91 Å along [1 -1 1] on average.", "forms": {"A": {"energy, eV": 0.0, "form": "The guest is on a site of W, 0.36 Å from its centre. Empty site: W (2.4 Å from the guest)."}, "B": {"energy, eV": 0.67, "form": "The guest is on a site of W, 0.02 Å from its centre. Empty site: W (4.5 Å from the guest)."}}, "hops": [{"from": "A", "to": "B", "in which": "an atom of W moves 2.64 Å", "top, eV": 2.1}, {"from": "B", "to": "A", "in which": "an atom of W moves 2.64 Å", "top, eV": 2.1}, {"from": "A", "to": "A", "in which": "the guest moves 2.03 Å", "top, eV": 0.46}]}, "run_times": ["r²SCAN relaxation of the perfect supercell, in our DFT code (108 atoms): 88 s on 16 vCPUs (AMD EPYC).", "r²SCAN single points at the full cutoff, on the fine mesh with a search for lower electronic states, and on the coarse mesh, in our DFT code, 2 runs (107 to 108 atoms): 677 to 700 s each on 16 vCPUs (AMD EPYC).", "single points in PBEsol, RPBE, optB86b-vdW, in our DFT code, 2 runs (107 to 108 atoms): 167 to 211 s each on 8 vCPUs (AMD EPYC).", "relaxations of a reference crystal or molecule in each functional, in our DFT code, 4 runs (1 to 2 atoms): 4 to 22 s each on 8 vCPUs (AMD EPYC, Intel Xeon).", "a search for forms and paths with the learned potential PET-OMat-S 1.0, which only proposes structures (107 atoms): 175 s on 8 vCPUs (AMD EPYC).", "a stretch of the search for the lowest path, which is many r²SCAN relaxations and elastic bands, in our DFT code (107 atoms): 49 s on one H100.", "r²SCAN single points at the full cutoff, on the fine mesh with a search for lower electronic states, and on the coarse mesh, in our DFT code, 4 runs (107 to 108 atoms): 35 to 39 s each on one H100.", "single points in PBEsol, RPBE, optB86b-vdW, in our DFT code, 2 runs (107 to 108 atoms): 12 to 20 s each on one H100.", "a search for single sites' forms with the learned potential PET-OMat-S 1.0, which only proposes structures, 2 runs (107 to 108 atoms): 51 to 94 s each on 4 vCPUs (AMD EPYC).", "r²SCAN relaxations of one site, in our DFT code, 2 runs (107 to 108 atoms): 153 to 191 s each on 8 vCPUs (AMD EPYC, Intel Xeon 6975P-C)."]}